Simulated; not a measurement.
{"formula": "Zn4CoO5", "space_group": "P3m1", "property": "refractive index and optical absorption", "method": {"name": "r²SCAN+U by independent particles, moved to HSE06's gap, without excitons, local fields, phonons or spin–orbit coupling", "program": "dft", "known_error": "We have no test on magnets, and in our tests on 54 other crystals with direct gaps over 1.2 eV, it missed the refractive index measured below the gap by 3% on average."}, "notes": ["In a magnet one shift for all transitions is crude, and those within an ion's own shell, which colour many such crystals, are missing. Its magnetic order, with its orbitals, has less symmetry than the given structure, and so adds to any difference between polarisations. Domains, or warmth, would average that part out.", "The onsets share the error of HSE06's gap. In our tests on 44 magnetic insulators of 3d metals, HSE06 missed the measured gap, mostly an edge of absorption, by 0.7 eV on average, and was usually too wide.", "The remaining notes are on the crystal's structure and ground state.", "A non-collinear magnetic order, of which none was calculated, may be lower.", "In our tests on oxides, the gap in r²SCAN with a U missed measured ones by 0.5 eV on average, and was about as often too wide as too narrow.", "r²SCAN+U can choose the wrong magnetic order, or give one to a crystal that really has none."], "caution": "Some of these results are doubtful; see the notes after them.", "structure": {"cell": {"a": 3.238, "c": 26.08}, "sites": [["Zn", "1a", 0, 0, 0], ["Zn", "1a", 0, 0, 0.2006], ["Zn", "1a", 0, 0, 0.4012], ["Zn", "1a", 0, 0, 0.6008], ["Zn", "1a", 0, 0, 0.8004], ["Zn", "1b", "1/3", "2/3", 0.501], ["Zn", "1b", "1/3", "2/3", 0.7006], ["Zn", "1b", "1/3", "2/3", 0.9002], ["Co", "1b", "1/3", "2/3", 0.1001], ["Co", "1b", "1/3", "2/3", 0.3008], ["O", "1a", 0, 0, 0.0757], ["O", "1a", 0, 0, 0.2764], ["O", "1a", 0, 0, 0.4772], ["O", "1a", 0, 0, 0.6767], ["O", "1a", 0, 0, 0.8763], ["O", "1b", "1/3", "2/3", 0.1767], ["O", "1b", "1/3", "2/3", 0.3774], ["O", "1b", "1/3", "2/3", 0.577], ["O", "1b", "1/3", "2/3", 0.7765], ["O", "1b", "1/3", "2/3", 0.9761]], "relaxed_in": "r²SCAN+U (U = 2.3 eV on Co)", "starting_structure": "a calculated one from the Materials Project"}, "values": {"refractive_index_at_long_wavelengths": 1.98, "electronic_permittivity": 3.92, "refractive_index_at_589_nm": 2.12, "refractive_index_at_589_nm_by_polarisation": {"across c": 2.13, "along c": 2.11}, "birefringence_at_long_wavelengths": 0.002, "birefringence_at_589_nm": 0.021, "abbe_number": null, "onset_of_direct_absorption_at_1_per_μm_eV": 2.31, "onset_above_band_gap_eV": 0.43, "onset_of_direct_absorption_at_10_per_μm_eV": 3.49, "direct_absorption_at_589_nm_per_μm": 0.13, "efficiency_of_an_ideal_solar_cell_0.5_μm_thick_by_direct_absorption_percent": 14.1}, "ground_state": {"method": "r²SCAN+U", "program": "dft", "energy_above_hull_meV_per_atom": 2, "magnetic_order": "antiferromagnetic"}, "notes_on_the_results": {"notes": ["Every transition is moved up by 0.91 eV, which makes the least direct gap 1.98 eV, as in HSE06. The band gap in HSE06 is 1.88 eV, and without phonons nothing is absorbed between the two.", "The transition across r²SCAN+U's least direct gap is weak: its Kane energy 2|p|²/m is 0.07 eV, as a mean over polarisations. The first transition at that point whose mean Kane energy is 1 eV or more lies 0.33 eV higher.", "Direct absorption that is under 1 per μm, but can still matter in a thick piece, begins at the least direct gap of 1.98 eV.", "Some polarisation reaches 1 per μm at 2.28 eV, and at 2.38 eV all of them do, a spread of 0.09 eV. By axis, it is first reached at 2.30 eV across c and 2.38 eV along c.", "Light of 589 nm lies above the direct gap, so the index there is the real part of a complex one, which we haven't tested and which can change fast with the wavelength. The mean index rises by 0.1066 from 656 to 486 nm, for an Abbe number of 10.5, which doesn't count, since the crystal absorbs at or near those wavelengths.", "Sunlight (AM1.5G) offers 17.4 mA/cm² above the band gap of 1.88 eV, of which a film 500 nm thick on a mirror, with no reflection at its front, absorbs 9.8 by direct transitions. With only the radiative loss of a perfect absorber with that gap, a film's efficiency would be 14.1%.", "The order of its spins splits polarisations that the given structure makes alike, so the spread of the onsets is unsure, and the birefringence may owe something to that order.", "The remaining notes are on the crystal's structure and ground state.", "In its magnetic order, a distortion shifts atoms by up to 0.01 Å, which is averaged out in the structure that is given."]}, "run_times": {"this_property": ["HSE06 single point with band energies (80 atoms, 9 k-points, bands at 3 k-points, spin-polarised): 4.5 min on 32 vCPUs (AMD EPYC).", "r²SCAN+U single point with independent-particle optics (80 atoms, 72 k-points, 254 empty bands, spin-polarised): 4.9 h on 32 vCPUs (AMD EPYC).", "r²SCAN+U single point with independent-particle optics (80 atoms, 72 k-points, 1 k-point for the optics, 138 empty bands, spin-polarised): 29 min on 16 vCPUs (AMD EPYC).", "Together these used 166 vCPU-hours."]}}